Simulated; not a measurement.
{"material": "amorphous Al₃₆Ge₃₀Zr₁₉La₁₅ oxide", "nominal_atomic_percent": {"Al": 13.11, "Ge": 10.93, "La": 5.46, "O": 63.57, "Zr": 6.92}, "how_its_cells_were_made": "The learned potential PET-MAD-S 1.6 cooled 6 melts of about 101 atoms (starting temperature 3100 to 3900 K) at 69 to 85 K/ps, with its pressure corrected to DFT's, to 45% of their starting temperature, and then to 300 K in a few ps. VASP, in r²SCAN+rVV10 without spin, then relaxed each glass's atoms and volume at 0 K. Springs kept the hot anions from pairing. So fast a quench leaves more disorder than a real glass has, and the composition may really crystallise or unmix.", "cell": "Number 3 of 6. One cell's values scatter about the glass's.", "atoms_in_the_cell": {"Al": 14, "Ge": 11, "La": 6, "O": 66, "Zr": 7}, "structure": {"method": "A learned potential's quench, last relaxed in r²SCAN+rVV10 by our DFT code.", "cubic_cell_side_angstrom": 10.997, "positions_angstrom": {"Al": [[6.2, 6.38, 1.76], [10.07, 3.33, 4.39], [8.19, 8.51, 7.87], [3.43, 6.14, 1.47], [2.74, 9.95, 9.16], [2.13, 9.26, 5.98], [2.05, 3.89, 0.31], [10.17, 5.96, 7.69], [2.38, 1.0, 7.26], [10.21, 1.96, 0.46], [10.26, 8.59, 4.04], [6.23, 10.03, 8.62], [7.92, 4.4, 2.69], [3.77, 2.36, 9.6]], "Ge": [[8.02, 3.81, 6.95], [9.1, 0.26, 2.87], [6.57, 1.73, 4.35], [5.36, 1.59, 6.95], [10.06, 10.26, 9.65], [1.61, 3.88, 5.98], [0.92, 6.85, 5.39], [0.65, 0.78, 4.08], [3.45, 9.27, 1.28], [2.02, 0.77, 1.2], [9.0, 8.06, 1.27]], "La": [[5.09, 3.14, 1.67], [0.4, 5.48, 2.41], [0.79, 7.93, 10.91], [4.14, 6.62, 5.1], [8.7, 4.95, 10.31], [2.24, 5.9, 8.57]], "O": [[1.83, 5.8, 0.31], [9.61, 4.15, 2.91], [9.54, 1.69, 2.12], [9.62, 6.41, 0.85], [7.51, 5.97, 3.38], [8.57, 8.61, 4.59], [2.18, 10.22, 7.42], [3.75, 9.16, 5.15], [1.88, 0.0, 5.05], [4.99, 9.01, 0.55], [10.45, 8.14, 2.34], [4.57, 9.52, 8.86], [6.88, 8.29, 9.05], [5.64, 9.92, 3.24], [8.58, 2.84, 0.02], [9.32, 9.76, 8.19], [9.44, 0.83, 10.09], [5.83, 0.3, 5.48], [4.57, 2.89, 7.91], [10.52, 10.43, 3.59], [6.94, 4.8, 1.27], [10.36, 1.68, 4.82], [3.13, 10.64, 2.37], [9.53, 8.88, 10.76], [7.05, 3.08, 3.34], [2.83, 7.98, 9.61], [1.93, 6.38, 4.05], [2.21, 7.48, 6.54], [3.08, 4.71, 6.21], [1.61, 1.56, 2.85], [0.74, 9.79, 9.48], [4.76, 6.21, 2.82], [3.02, 4.39, 1.8], [6.48, 1.13, 1.16], [4.82, 6.4, 0.37], [10.24, 6.68, 4.59], [7.84, 0.44, 4.1], [2.63, 10.25, 0.06], [1.38, 2.44, 6.91], [4.94, 1.71, 3.6], [3.78, 1.19, 6.18], [6.84, 5.15, 6.71], [6.67, 2.52, 6.0], [2.66, 7.82, 1.73], [6.17, 0.78, 8.27], [8.94, 7.1, 7.11], [7.23, 7.84, 1.34], [0.42, 0.59, 0.62], [6.95, 10.55, 10.25], [0.33, 3.42, 0.48], [9.37, 4.46, 7.97], [10.94, 6.45, 9.14], [0.54, 5.46, 6.62], [4.54, 6.29, 8.14], [0.62, 8.67, 5.17], [3.0, 2.08, 0.48], [8.45, 9.93, 1.93], [6.62, 5.73, 9.66], [6.34, 7.52, 5.29], [2.97, 0.93, 8.95], [0.75, 3.91, 4.47], [5.42, 2.76, 10.3], [7.31, 3.16, 8.46], [7.02, 9.55, 6.98], [2.9, 3.91, 9.72], [8.87, 4.13, 5.42]], "Zr": [[7.19, 1.6, 10.15], [8.07, 6.5, 5.19], [6.79, 9.49, 4.97], [5.07, 7.57, 9.67], [5.67, 4.62, 8.42], [3.96, 0.01, 4.33], [6.52, 10.16, 1.27]]}}, "density": {"method": "The volume that VASP's r²SCAN+rVV10 gave after the learned potential's quench.", "known_error": "It was 4% from the measured density (root mean square) in 45 oxide glasses and dense films.", "g_per_cm3": 4.63}, "thermal_conductivity": {"method": "Calculated by the harmonic theory of Allen and Feldman, in r²SCAN+rVV10 without spin, by our plane-wave PAW DFT code. That relaxed the cell's atoms again at its volume, to 0.003 eV/Å, and found its force constants by perturbation theory, at 500 eV and Γ. They were interpolated to 4×4×4 wavevectors, with the long-ranged forces of the Born charges. A mode's diffusivity sums its couplings to the others by the heat flux, and we gave that sum's delta function a Gaussian's standard deviation of 1.2 meV, which is four spacings of the lower half of the modes. The modes have Bose–Einstein statistics, and the structure is frozen at every temperature. Anharmonicity, the long free paths of sound waves, any electrons' heat and a film's interfaces are left out.", "known_error": "It usually reads low, and it failed its check on films. For about 55 bulk oxide glasses at room temperature, it gave a median 0.8 of the measured value, and 0.65 to 1.1 for eight in ten. About a quarter of those were measured as diffusivities, which we multiplied by our own heat capacities. For 19 oxide and nitride films the median was 0.8 too, but that range was 0.5 to 1.6, and it predicted the changes between one laboratory's films no better than assuming none. In–Zn and In–Ga–Zn oxides read 0.45 to 0.75, and no oxide of Hf or Zr could be checked. Other temperatures are nearly unchecked, and the cold values can be much lower still, as Si₃N₄'s was at 100 K.", "at_300_k_w_per_m_k": 0.849, "along_x_y_and_z_at_300_k_w_per_m_k": [0.89, 0.833, 0.826], "by_temperature_w_per_m_k": {"100 K": 0.398, "150 K": 0.569, "200 K": 0.693, "250 K": 0.784, "300 K": 0.849, "400 K": 0.933, "500 K": 0.98, "600 K": 1.01}}, "dielectric_response": {"method": "Perturbation theory in r²SCAN+rVV10 by our DFT code, on a shifted 2×2×2 mesh, with the ions' part from the harmonic modes at Γ. One soft mode can dominate that part in a cell.", "known_error": "These weren't themselves checked against measurements. In 356 oxide cells both constants were a median 2% above those of a method in VASP, whose static constant erred by about 25% against measured oxides. That one was 1.6 to 1.8 times too high for five of nine films with much La or Zr, and only 0.4 to 0.6 of the four highest measured constants, those of Nb₂O₅, SrTa₂O₆, LaLuO₃ and a bismuth borate.", "electronic_dielectric_constant": 3.5, "static_dielectric_constant": 13.8, "mean_born_charges_e": {"Al": 2.93, "Ge": 3.46, "La": 4.08, "O": -2.07, "Zr": 4.75}}, "run_times": ["r²SCAN+rVV10 relaxation, perturbation theory with a field and Allen–Feldman sums in our DFT code (104 atoms): 439 s on 16 vCPUs (AMD EPYC)."]}